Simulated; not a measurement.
{"formula": "C13H15NO3", "space_group": "Cc", "property": "refractive index and optical absorption", "method": {"name": "r²SCAN+rVV10 by independent particles, moved to HSE06's gap, without excitons, local fields, phonons or spin–orbit coupling", "program": "dft", "known_error": "In our tests on three crystals of molecules or rare-gas atoms the refractive index was 6 to 9% too high, partly because their relaxed cells are denser than the measured ones."}, "notes": ["Local fields, which are strong in a molecule or a molecular ion, would lower the index most along its bonds, and can halve the birefringence, though they hardly changed a carbonate's.", "The onsets rest on HSE06's gap, which is too narrow in such crystals, and leave out excitons, which lower a real edge and so take back much of that error, or reverse it. In our two tests, that gap lay 0.3 and 0.4 eV above the measured edge of absorption.", "Coordinates of k are in the reciprocal axes of the conventional cell.", "The remaining notes are on the crystal's structure and ground state.", "In a crystal of molecules, the gap in r²SCAN+rVV10 was typically 35 to 45% narrower than by G₀W₀ in our tests."], "values": {"refractive_index_at_long_wavelengths": 1.69, "electronic_permittivity": 2.86, "refractive_index_at_589_nm": 1.72, "refractive_index_at_589_nm_by_polarisation": {"at 42° from a": 1.52, "at 40° from c": 1.79, "along b": 1.84}, "birefringence_at_long_wavelengths": 0.291, "birefringence_at_589_nm": 0.321, "abbe_number": 31, "onset_of_direct_absorption_at_1_per_μm_eV": 4.87, "onset_above_band_gap_eV": 0.03, "onset_of_direct_absorption_at_10_per_μm_eV": 4.95, "direct_absorption_at_589_nm_per_μm": 0, "efficiency_of_an_ideal_solar_cell_0.5_μm_thick_by_direct_absorption_percent": 0.0}, "structure": {"cell": {"a": 12.489, "b": 12.255, "c": 7.328, "beta": 87.96}, "sites": [["C", "4a", 0, 0.0422, 0], ["C", "4a", 0.0328, 0.337, 0.0301], ["C", "4a", 0.0493, 0.2257, 0.0612], ["C", "4a", 0.087, 0.413, 0.1323], ["C", "4a", 0.1192, 0.1919, 0.1945], ["C", "4a", 0.1563, 0.3803, 0.2664], ["C", "4a", 0.1723, 0.2693, 0.2981], ["C", "4a", 0.1875, 0.2335, 0.6333], ["C", "4a", 0.2454, 0.2336, 0.4453], ["C", "4a", 0.2919, 0.1182, 0.8456], ["C", "4a", 0.3177, 0.3049, 0.8524], ["C", "4a", 0.3744, 0.1364, -0.012], ["C", "4a", 0.3907, 0.2599, -0.0059], ["H", "4a", 0.0801, 0.0097, 0.9684], ["H", "4a", 0.076, 0.4994, 0.1063], ["H", "4a", 0.1346, 0.1061, 0.2173], ["H", "4a", 0.1285, 0.168, 0.6453], ["H", "4a", 0.1477, 0.3117, 0.6589], ["H", "4a", 0.1999, 0.4408, 0.3422], ["H", "4a", 0.2758, 0.1514, 0.4178], ["H", "4a", 0.3133, 0.2895, 0.4513], ["H", "4a", 0.3443, 0.1004, 0.1162], ["H", "4a", 0.3694, 0.2967, 0.1261], ["H", "4a", 0.4471, 0.0925, 0.945], ["H", "4a", 0.4403, 0.4976, 0.4186], ["H", "4a", 0.4726, 0.2843, 0.9573], ["H", "4a", 0.4785, 0.4702, 0.644], ["H", "4a", 0.4787, 0.1382, 0.4252], ["O", "4a", -0.0049, 0.1556, 0.9548], ["O", "4a", 0.2553, 0.0318, 0.795], ["O", "4a", 0.3067, 0.3989, 0.805], ["N", "4a", 0.2627, 0.2184, 0.7774]], "relaxed_in": "r²SCAN+rVV10", "starting_structure": "a measured one from the Crystallography Open Database"}, "ground_state": {"method": "r²SCAN+rVV10", "program": "dft", "energy_above_hull_meV_per_atom": 159, "magnetic_order": "none"}, "notes_on_the_results": {"notes": ["Every transition is moved up by 0.93 eV, which makes the least direct gap 4.87 eV, as in HSE06. The band gap in HSE06 is 4.85 eV, and without phonons nothing is absorbed between the two.", "The transition across r²SCAN+rVV10's least direct gap, at the zone-boundary point k = (1, 0, 0), is weak: its Kane energy 2|p|²/m is 0.10 eV, as a mean over polarisations. The first transition at that point whose mean Kane energy is 1 eV or more lies 0.37 eV higher. But absorption is strong just above that gap, so the transition across the least direct gap doesn't describe the edge.", "The polarisations' onsets lie close together: their spread, from where one reaches 1 per μm to where all do, is 0.03 eV.", "Up to 12 eV, the mean ε₂, smoothed by 0.1 eV, has peaks of 2.1 at 5.4 eV, 3.5 at 5.8 eV, 4.5 at 6.5 eV and 1.1 at 7.9 eV.", "The remaining notes are on the crystal's structure and ground state.", "Its volume ends 7% smaller than in the measured structure from which it began. The calculation leaves out thermal and zero-point expansion."]}, "run_times": {"this_property": ["HSE06 single point with band energies (64 atoms, 12 k-points, bands at 4 k-points): 91 s on 16 vCPUs (Intel Xeon).", "r²SCAN+rVV10 single point with independent-particle optics (64 atoms, 30 k-points, 15-point k-mesh for the optics, 234 bands, k·p interpolation between the k-points): 53 s on 16 vCPUs (Intel Xeon).", "r²SCAN+rVV10 single point with independent-particle optics (64 atoms, 30 k-points, 1 k-point for the optics, 93 empty bands): 61 s on 16 vCPUs (Intel Xeon).", "Together these used 55 vCPU-minutes."]}}